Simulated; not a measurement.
{"formula": "LiPb2B5O10", "space_group": "P2_1/m", "property": "effective masses", "method": {"name": "r²SCAN without spin–orbit coupling or phonons, as the bare bands' conductivity masses, averaged over each edge's carriers at 300 K", "program": "The DFT code and BoltzTraP2 26.3.1", "known_error": "Without spin–orbit coupling, masses in compounds of Tl, Pb, Bi, Po or At can be far off, and in our tests on two lead chalcogenides were about four times the measured ones or more."}, "notes": ["A carrier's mass is the harmonic mean over directions.", "The distance to the next band is the least at one k-point, among the states within 0.1 eV of the edge.", "Spin–orbit coupling on its heavy atoms can change the masses markedly.", "Coordinates of k are in the reciprocal axes of the conventional cell.", "The remaining notes are on the crystal's structure and ground state.", "The gap in r²SCAN is typically 20 to 30% too narrow, by our tests.", "With spin–orbit coupling a gap in r²SCAN is usually too narrow, so it needn't be nearer the real one than the gap without."], "structure": {"cell": {"a": 4.415, "b": 14.066, "c": 6.897, "beta": 107.79}, "sites": [["Li", "2e", 0.0681, 0.25, 0.0225], ["Pb", "4f", 0.392, 0.5814, 0.6898], ["B", "2e", 0.3385, 0.25, 0.4897], ["B", "4f", 0.031, 0.5763, 0.1842], ["B", "4f", 0.4672, 0.1615, 0.8173], ["O", "2e", 0.3063, 0.25, 0.2906], ["O", "2e", 0.4005, 0.25, 0.9002], ["O", "4f", 0.1752, 0.5085, 0.3213], ["O", "4f", 0.1869, 0.6415, 0.1025], ["O", "4f", 0.3015, 0.0805, 0.8805], ["O", "4f", 0.3666, 0.1644, 0.593]], "relaxed_in": "r²SCAN", "starting_structure": "a calculated one from the Materials Cloud three-dimensional crystals database, as copied in the data set Massive Atomic Diversity"}, "values": {"electron_mass_mₑ": 0.74, "electron_masses_by_direction_mₑ": {"at 11° from the normal to the ab plane": 0.72, "along b": 0.73, "at 11° from a": 0.78}, "electron_density_of_states_mass_mₑ": 0.73, "effective_density_of_conduction_states_at_300_K_per_cm3": 1.6e+19, "conduction_bottom_at": "zone-boundary point k = (0, 0, 0.5)", "distance_to_the_next_conduction_band_eV": 0.39, "hole_mass_mₑ": 2.4, "hole_masses_by_direction_mₑ": {"at 11° from a": 1.5, "along b": 2.9, "at 11° from the normal to the ab plane": 4.5}, "hole_density_of_states_mass_mₑ": 2.6, "effective_density_of_valence_states_at_300_K_per_cm3": 1.1e+20, "valence_top_at": "zone-boundary point k = (0.5, 0, 0)", "distance_to_the_next_valence_band_eV": 0.0}, "ground_state": {"method": "r²SCAN", "program": "dft", "energy_above_hull_meV_per_atom": 0, "magnetic_order": "none"}, "run_times": {"this_property": ["r²SCAN single point with band energies, 6 runs (36 atoms, 24 k-points): from 14 s (bands at 37 k-points) to 1.9 min (bands at 278 k-points) on 16 vCPUs (AMD EPYC), summing to 4.6 min.", "BoltzTraP2, band interpolation and Boltzmann transport (36 atoms, 6 bands, 587 irreducible k-points): 18 s on 4 vCPUs (Intel Xeon).", "Together these used 75 vCPU-minutes."]}}